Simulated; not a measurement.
{"formula": "Li2Ta4O11", "space_group": "R-3c", "property": "surface energy and band edges", "of": {"face": "(0 0 0 1)", "terminations": ["half a plane of O, with Li at 0.44 Å beneath it as cut", "half a plane of O, with O at 1.55 Å beneath it as cut"]}, "method": {"name": "r²SCAN on a slab", "program": "dft"}, "notes": ["The cut leaves half of one plane on each side, and a face that ends in a whole plane can have very different values.", "The cut breaks 9.0 Ta–O (1.96 to 1.99 Å) and 7.5 Li–O (1.99 to 2.16 Å) bonds per nm², for the two new faces together.", "The slab's two sides differ, so its energy and stress are their means, and any pair of numbers is in the order of the terminations.", "The slab is bare and stoichiometric. A learned potential (PET-OMat) chose its cut.", "The values leave out spin–orbit coupling.", "The remaining notes are on the crystal's structure and ground state.", "In a wide-gap oxide of Ti, V, Nb, Ta, Mo or W, the gap in r²SCAN is typically 0 to 15% below the measured edge of absorption, by our tests.", "With spin–orbit coupling a gap in r²SCAN is usually too narrow, so it needn't be nearer the real one than the gap without."], "caution": "Some of these results are doubtful; see the notes after them.", "values": {"mean_surface_energy_J_per_m2": null, "ionisation_energy_eV": null, "electron_affinity_eV": null}, "structure": {"cell": {"a": 6.219, "c": 36.579}, "sites": [["Li", "12c", 0, 0, 0.1476], ["Ta", "6b", 0, 0, 0], ["Ta", "18e", 0.3586, 0, 0.25], ["O", "12c", 0, 0, 0.0933], ["O", "18e", 0.756, 0, 0.25], ["O", "36f", 0.0575, 0.2872, 0.531]], "relaxed_in": "r²SCAN", "starting_structure": "a calculated one from the Materials Project", "slab": {"atoms": 136, "thickness_A": 24.4, "surface_cell": {"a": 6.22, "b": 10.77, "gamma": 90.0}}}, "ground_state": {"method": "r²SCAN", "program": "dft", "energy_above_hull_meV_per_atom": 31, "magnetic_order": "none"}, "notes_on_the_results": {"notes": ["As cut, the slab has an electric field inside, from a polar cut or from charge that passes between its sides, and it wasn't relaxed. Another termination of this face needn't have one. Such a field tilts a slab's levels, and makes its energy depend on its thickness. So its figures are unreliable, and none is given as a value."], "on_the_method": {"known_error": "None applies, since it gives no value."}}, "run_times": {"this_property": ["The learned potential PET-OMat, first guess at the structure, which DFT may not use (34 atoms): 10 s on 4 vCPUs (AMD EPYC).", "The learned potential PET-OMat, screening and relaxations of candidate slabs, 5 runs: from 2.3 min (at most 128 atoms, 1 face) to 10 min (at most 200 atoms, 5 faces) on 16 vCPUs (AMD EPYC), summing to 31 min.", "r²SCAN relaxation in a fixed cell, 4 runs (6 k-points, cell with vacuum): from 47 s (68 atoms, 8 steps) to 4.7 min (170 atoms, 13 steps) on 16 vCPUs (AMD EPYC), summing to 8.1 min.", "r²SCAN single point, 19 runs: from 12 s (68 atoms, 2 k-points, cell with vacuum) to 9.8 min (136 atoms, 54 k-points, cell with vacuum) on 16 vCPUs (AMD EPYC), summing to 38 min.", "r²SCAN single point, 3 runs (34 atoms): from 26 s (40 k-points) to 32 s (48 k-points) on 4 vCPUs (AMD EPYC), summing to 85 s.", "r²SCAN single point with band energies, 2 runs (8 k-points, cell with vacuum): 2.2 min (102 atoms, bands at 17 k-points) and 3.5 min (170 atoms, bands at 14 k-points) on 16 vCPUs (AMD EPYC).", "r²SCAN single point with band energies, 2 runs (34 atoms, bands at 1 k-point): 9 s (16 k-points) and 12 s (25 k-points) on 4 vCPUs (AMD EPYC).", "HSE06 single point (34 atoms, 16 k-points): 19 s on 16 vCPUs (AMD EPYC).", "HSE06 single point, 2 runs (2 k-points, cell with vacuum): 46 s (68 atoms) and 80 s (102 atoms) on 16 vCPUs (AMD EPYC).", "Together these used 23 vCPU-hours.", "These runs were for 6 cuts of its faces together."]}}